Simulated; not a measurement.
{"formula": "LaNiZn", "space_group": "Pnma", "property": "electric field gradients and quadrupole couplings", "method": {"name": "r²SCAN", "program": "our DFT code", "known_error": "In our tests on 74 crystals, 83 quadrupole couplings of various elements lay typically 10% from the measured ones, and within 25% four times in five, though small ones can be far off."}, "notes": ["The gradients are for atoms at rest. Vzz is the tensor's principal value of largest size. A coupling is the size of eQVzz/h, for the isotope's tabulated quadrupole moment Q (Stone, IAEA, INDC(NDS)-0833, 2021).", "The gradient at Ni is less sure than the known error says. In our repeats of gradients over 0.3 × 10²¹ V/m² that passed our other checks, our DFT code's and VASP's sizes differed by over a quarter at 17 of 48 sites of Ni and 12 of 44 of Ir, against 4% of all others."], "caution": "Some of these results are doubtful; see the notes after them.", "values": {"sites": {"La": {"Vzz_1e21_V_per_m2": -7.13, "asymmetry": 0.33, "Vzz_axis": "along b", "isotope": "139La", "quadrupole_coupling_size_MHz": 35.5, "highest_NQR_line_MHz": 7.53}, "Ni": {"Vzz_1e21_V_per_m2": 6.46, "asymmetry": 0.42, "isotope": "61Ni", "quadrupole_coupling_size_MHz": 25.3, "highest_NQR_line_MHz": 13.0}, "Zn": {"Vzz_1e21_V_per_m2": -1.26, "asymmetry": 0.16, "isotope": "67Zn", "quadrupole_coupling_size_MHz": 3.72, "highest_NQR_line_MHz": 1.11}}}, "structure": {"cell": {"a": 6.932, "b": 4.201, "c": 8.013}, "sites": [["La", "4c", 0.05, 0.25, 0.1829], ["Ni", "4c", 0.2651, 0.25, 0.8824], ["Zn", "4c", 0.128, 0.25, 0.5598]], "relaxed_in": "r²SCAN", "starting_structure": "a guess, made by putting other elements into another crystal's structure, and relaxing or resizing it with learned potentials"}, "ground_state": {"method": "r²SCAN", "program": "our DFT code", "energy_above_hull_meV_per_atom": 5, "magnetic_order": "none"}, "notes_on_the_results": {"notes": ["At Ni and Zn, a coarser mesh of k-points may change the gradient by up to a quarter, or by 0.04 × 10²¹ V/m² where it is small."]}, "run_times": {"this_property": ["Our DFT code, r²SCAN single point with electric field gradients (12 atoms, 792 k-points): 43 s on 16 vCPUs (Intel Xeon).", "Our DFT code, r²SCAN single point with electric field gradients (12 atoms, 360 k-points): 62 s on 4 vCPUs (Intel Xeon).", "Together these used 16 vCPU-minutes."]}}